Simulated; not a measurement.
{"formula": "RuZnSn4", "space_group": "I4/mcm", "property": "orbital make-up of the electronic states", "method": {"name": "r²SCAN, with Löwdin's projections of the states", "program": "our DFT code", "known_error": "In our tests on 61 crystals, our DFT code and VASP agreed within 0.05 eV on a centre and 1 point on a share nine times in ten, but another choice of orbitals often changes a share by 10 to 60% of itself, and typically moves a centre by 0.1 eV, or by 0.3 for an early metal's d and 0.7 for a metal's p."}, "notes": ["Our DFT code projects the states on free atoms' orbitals, made orthogonal by Löwdin's method, and our own script averages over energy, so counts and shares are approximate.", "A shell's centre is the mean energy of the middle 80% of its filled states, over all its element's atoms, and its marks are the means around their 10% and 90% points. Its count includes its share of the bonds, so a formally empty shell has one too.", "In our tests against measurement (in arXiv:1505.05245 and arXiv:2007.11150), r²SCAN put the d states of Zn and Cd 1.6 to 3.2 eV too high.", "Energies are from the Fermi level, and states are counted down to −12 eV, or −17 for Zn 3d, Sn 5s and Sn 5p. A shell may have gaps between its marks, so its centre is a mean and needn't be a level. Weight in a distant band can pull a mark far out, and the centre too.", "Densities of states are of both spins, and are converged to about 5%, except beside narrow peaks and in dips. Those at the Fermi level are averaged over about 0.1 eV, so beside a steep edge they take in its tail.", "The rest of the states lies in shells that aren't named, such as most elements' outer s, or in no orbital, as between the atoms. Most metals' empty p shells aren't projected on, so their neighbours' counts and shares take in part of that weight.", "These states are calculated without spin–orbit coupling, which would split Sn 5p.", "The remaining notes are on the crystal's structure and ground state.", "r²SCAN puts grey tin, the reference for Sn, about 0.1 eV per atom too far below white tin, the metal (against the real difference in Mehl et al., arXiv:2010.07168). So a metal's formation energy can be about 0.1 eV too high for each Sn atom, as our fit to measured intermetallics also finds, with a wide scatter. That changes its energy above the hull only where elemental Sn is a competing phase."], "structure": {"cell": {"a": 6.781, "c": 10.928}, "sites": [["Ru", "4a", 0, 0, 0.25], ["Zn", "4c", 0, 0, 0], ["Sn", "16l", 0.1552, 0.6552, 0.1372]], "relaxed_in": "r²SCAN", "starting_structure": "a calculated one, made by putting other elements into a structure from the Materials Project or the Crystallography Open Database and relaxing it with the learned potential PET-OMat"}, "values": {"filled_shells": {"Ru 4d": {"electrons_per_atom": 7.6, "centre_eV": -2.92, "lower_mark_eV": -5.3, "upper_mark_eV": -1.6}, "Zn 3d": {"electrons_per_atom": 10.0, "centre_eV": -8.21, "lower_mark_eV": -8.5, "upper_mark_eV": -7.8}, "Sn 5s": {"electrons_per_atom": 1.5, "centre_eV": -7.81, "lower_mark_eV": -11.1, "upper_mark_eV": -3.0}, "Sn 5p": {"electrons_per_atom": 2.6, "centre_eV": -4.16, "lower_mark_eV": -9.1, "upper_mark_eV": -1.4}}, "states_at_the_fermi_level_per_eV_per_atom": 0.24, "mean_states_per_eV_per_atom_in_ranges_from_the_fermi_level": {"−1.5 to 0 eV": 0.25, "−0.3 to 0 eV": 0.098, "0 to 0.3 eV": 0.57, "0 to 1.5 eV": 0.55}, "shares_at_the_fermi_level_percent": {"Ru 4d": 36, "Sn 5p": 33, "Sn 5s": 23, "the rest": 7}, "states_at_the_fermi_level_per_eV_per_atom_of_its_element": {"Ru 4d": 0.52, "Zn 3d": 0.002, "Sn 5s": 0.084, "Sn 5p": 0.12}}, "ground_state": {"method": "r²SCAN", "program": "our DFT code", "energy_above_hull_meV_per_atom": 32, "magnetic_order": "none"}, "notes_on_the_results": {"notes": ["Within 1.5 eV of the Fermi level the density of states, per eV and atom and averaged over about 0.1 eV, is highest (0.73) at +0.25 eV. Within 1.5 eV of the Fermi level it is lowest (0.072) at −0.25 eV."]}, "run_times": {"this_property": ["Our DFT code, r²SCAN single point with density of states (12 atoms, 7×7×7 k-mesh, 12×12×12 k-mesh for the density of states): 27 s on 16 vCPUs (AMD EPYC)."]}}